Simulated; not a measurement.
{"formula": "(H3O)2UF6", "space_group": "C2/m", "property": "relaxed structure and formation energy", "method": {"name": "r²SCAN+rVV10", "program": "dft", "known_error": "On molecular and organic crystals with hydrogen in our tests, none with a Hubbard U, it put 14 formation energies 0.1 eV per atom below their measured enthalpies, and made volumes 5% too small, on average. Its competing phases and elements may have used any of our builds. Put on one zero, their energies agreed within 0.13 meV per atom in nine of ten, but about one magnetic run in fifty ended in another state."}, "notes": ["The values with spin–orbit coupling rest on a further run, with no atom moved and the spins started along c. All the others leave it out. With Pa to Cm we haven't tested the coupling's effect on the formation energy against measurement, and it can differ much between functionals and between programs.", "The hull is built from a list of measured and predicted phases of these elements, in the same method. Most of those were relaxed by a learned potential and then loosely by DFT, which in a few left the potential's cell as it was.", "In our tests the cohesive energies of Th to Cm missed by up to 1 eV per atom.", "The formation energy leaves out zero-point energy, which matters with so much hydrogen.", "The cohesive energy is relative to free atoms, and not to free molecules.", "A label such as H1 counts that element's sites, in the structure's order.", "Our list of phases has no other structure of this formula, so none was compared.", "A partly filled 5f shell has several states in r²SCAN, and a calculation can end in one that is up to 0.1 eV per atom above the lowest, with another gap and another ranking of the magnetic orders. An order of the 5f electrons can distort a crystal far more here than it really does: in our tests it strained a cubic one by 3.5%.", "The moments on uranium are the spins alone, without the orbital moment, which opposes the spin and is usually as large or larger. The real moments on uranium, and their order, may be quite different, or they may vanish.", "Uranium has no stable isotope, so this crystal is radioactive.", "With spin–orbit coupling a gap in r²SCAN+rVV10 is usually too narrow, so it needn't be nearer the real one than the gap without.", "r²SCAN+rVV10 can choose the wrong magnetic order, or give one to a crystal that really has none."], "caution": "Some of these results are doubtful; see the notes after them.", "values": {"formation_energy_eV_per_atom": -2.193, "energy_above_hull_meV_per_atom": 60, "cohesive_energy_eV_per_atom": 4.26, "band_gap_eV": 1.42, "gap_is_direct": false, "least_direct_gap_eV": 1.44, "density_g_per_cm3": 3.85, "volume_Å3_per_atom": 11.23, "magnetic_order": "ferromagnetic", "kind_of_order_is_decided_in_this_method": false, "net_moment_μB_per_formula_unit": 2.0, "formation_energy_with_spin_orbit_eV_per_atom": -2.195, "band_gap_with_spin_orbit_eV": 1.24, "dimensions_of_bonding": 0, "is_polar": false, "nearest_neighbours_Å": {"O–H": 1.01, "H–F": 1.45, "U–F": 2.17}, "neighbours": {"U": "6 F (4 at 2.17 and 2 at 2.20 Å) [UF₆ octahedron, angles 83 to 97°]", "O": "3 H (2 at 1.01 and 1 at 1.02 Å)", "H1": "1 O at 1.02 Å, facing 1 F at 1.45 Å (O–H···F 179°)", "H2": "1 O at 1.01 Å, facing 1 F at 1.47 Å (O–H···F 168°)", "F1": "1 H at 1.45 Å (bonded to another atom) and 1 U at 2.20 Å", "F2": "1 H at 1.47 Å (bonded to another atom) and 1 U at 2.17 Å"}, "lowest_mixture_of_other_formulas": [{"formula": "(H3O)F", "space_group": "Pnma", "share_of_atoms": 0.444, "formation_energy_eV_per_atom": -1.363, "structure_is_from": "the Materials Project"}, {"formula": "U3F12·H2O", "space_group": "Cm", "share_of_atoms": 0.4, "formation_energy_eV_per_atom": -3.551, "structure_is_from": "the Materials Project"}, {"formula": "(H3O)(HF)F", "space_group": "P2_1/c", "share_of_atoms": 0.156, "formation_energy_eV_per_atom": -1.46, "structure_is_from": "the Materials Project"}], "energy_above_that_mixture_meV_per_atom": 60}, "structure": {"cell": {"a": 11.178, "b": 6.639, "c": 4.736, "beta": 106.59}, "sites": [["U", "2a", 0, 0, 0], ["O", "4i", 0.3681, 0, 0.3134], ["H", "4i", 0.2894, 0, 0.1402], ["H", "8j", 0.1253, 0.3779, 0.5549], ["F", "4i", 0.1783, 0, 0.8907], ["F", "8j", 0.094, 0.2234, 0.3231]], "relaxed_in": "r²SCAN+rVV10", "before_relaxation": {"source": "a calculated one, made by putting other elements into a structure from the Materials Project or the Crystallography Open Database and relaxing it with the learned potential PET-OMat", "space_group": "P-3m1", "cell": {"a": 7.054, "c": 6.831}, "sites": [["U", "1a", 0, 0, 0], ["O", "2d", "1/3", "2/3", 0.3282], ["H", "6i", 0.2547, 0.7453, 0.2747], ["F", "6i", 0.1462, 0.8538, 0.1848]]}}, "notes_on_the_results": {"notes": ["DFT reaches this structure both by itself and after a learned potential has taken the relaxation's first steps. No distortion of lower symmetry was looked for, except any that an order of spins or orbitals brings, so the crystal may be unstable against one.", "The lowest orders that were compared lie within 1 meV per magnetic atom of each other, so in this method the crystal would order only below about 10 K, if at all, unless other pairs of spins couple more strongly.", "The crystal's relaxation began in space group P-3m1 with 15 atoms in the primitive cell, and didn't keep that symmetry.", "The strongest bonds, judged by their lengths, form separate UF₆ and H₃O groups, and the shortest contact between those is H–F at 1.45 Å. Between atoms other than H it is O–F at 2.47 Å.", "The formation energy is relative to α-U, O₂ molecules, H₂ molecules and F₂ molecules.", "The magnetic order is undecided, since the lowest states are too close to rank with confidence.", "The starting structure's symmetry leaves electrons in a partly filled degenerate level, so strains that split it were tried too, and led to this state.", "Spin–orbit coupling, which the search of orders leaves out, splits an f shell's levels by itself, so the real crystal may gain nothing by distorting.", "The band gap is indirect, from the zone-boundary point k = (1, 0, 0) to the zone-boundary point k = (1, 0, −0.5). Both edges of the gap belong to the majority spin. The least direct gap within one spin lies at a point near k = (0.58, 0, −0.19). r²SCAN puts the filled 5f levels of uranium too high and the empty ones too low, so the real gap may be much wider than r²SCAN's, as it was by 1.5 to 2 eV in our tests of three dioxides. Here k is in the reciprocal axes of the conventional cell."]}, "run_times": {"relaxation_and_ground_state": ["r²SCAN+rVV10 single point, 5 runs (15 atoms, spin-polarised): from 24 s (60 k-points, light settings) to 63 s (48 k-points) on 4 vCPUs (Intel Xeon), summing to 3.6 min.", "r²SCAN+rVV10 single point, 16 runs (spin-polarised): from 11 s (15 atoms, 144 k-points, light settings) to 5.9 min (30 atoms, 48 k-points, light settings) on 16 vCPUs (Intel Xeon), summing to 12 min.", "r²SCAN+rVV10 relaxation, 9 runs (spin-polarised): from 26 s (15 atoms, 60 k-points, 2 steps) to 5.4 min (15 atoms, 189 k-points, 17 steps) on 16 vCPUs (Intel Xeon), summing to 17 min.", "r²SCAN+rVV10 single point (15 atoms, 150 k-points, light settings): 10 s on 4 vCPUs (Intel Xeon).", "r²SCAN+rVV10 single point, 4 runs (spin-polarised, light settings): from 10 s (30 atoms, 40 k-points) to 21 s (15 atoms, 60 k-points) on 16 vCPUs (Intel Xeon), summing to 65 s.", "r²SCAN+rVV10 relaxation, unconverged, 2 runs (spin-polarised, 30 steps): 6.6 min (15 atoms, 48 k-points) and 12 min (30 atoms, 24 k-points) on 16 vCPUs (Intel Xeon).", "r²SCAN+rVV10 single point with band energies, 3 runs (15 atoms, spin-polarised): from 19 s (36 k-points, bands at 18 k-points) to 41 s (252 k-points, bands at 116 k-points) on 16 vCPUs (Intel Xeon), summing to 94 s.", "r²SCAN+rVV10+SOC single point with band energies, 2 runs (15 atoms, 36 k-points): 14 s (bands at 18 k-points) and 16 s (with a search for the band edges over many further k-points) on 16 vCPUs (Intel Xeon).", "Together these used 14 vCPU-hours."]}}